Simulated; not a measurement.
{"series": "Guests put into the same voids of amorphous Ti₄₇N₃₃O₂₀, in which only the guest changes", "guest": "W", "host": "amorphous Ti₄₇N₃₃O₂₀", "what": "One extra W atom, put in turn into each cell's roomiest void and the roomiest that lies 4.5 Å or more from that, and the lowest way that was found out of the place in which it comes to rest. That can be the site of a host atom, which it has pushed away. These are single hops, often uphill or with neighbours moving too, and not a path across the film.", "method": "Plane-wave PAW DFT in our DFT code, in neutral cells at the host's own lattice, with a Gaussian smearing of 0.1 eV and no vibrational terms. r²SCAN relaxed the atoms to about 0.025 eV/Å, and ran climbing-image elastic bands to 0.06, at the one k-point (¼, ¼, ¼) and without the program's default test that a top has only one unstable direction. Its energies are single points with a search for lower electronic states, on a shifted 2×2×2 mesh, with a smooth cutoff centred on 540 eV, and are extrapolated to no smearing. PBEsol and RPBE have the same structures, scaled to the host's volume in that functional, with no relaxation or search of their own, so a very low barrier can come out negative. They start from r²SCAN's state, or for a foreign guest from V to Ni afresh, with a moment on it.", "search": "The learned potential PET-MAD-S 1.6 let the guest fall, up to six times, to any lower state that it found within 2 Å or behind a barrier under 0.3 eV. It then pulled it in up to 16 directions until it rested in a well 2 Å or more away, and relaxed up to six of those paths. r²SCAN ran up to four of the lowest. From r²SCAN's start, another learned potential then made bands to up to 32 points around the guest, and r²SCAN ran up to three of the lowest. Where r²SCAN met a lower start, both searches proposed again from there, for up to six rounds in all. r²SCAN's lowest band from the last start that moves the guest 1.8 Å or more is given, with any that ends in a well preferred. In 1 of the voids a like guest's result pointed to a much lower path or site, so its path, or its whole structure with this guest in its place, was tried too, with more rounds from any lower start. ", "definitions": "The solution energy is the cell's with the guest, less the host's and that of an atom of the guest's element. Where the host relaxed to a lower state once the guest was taken out, that state is the reference (host_settled_by_eV). The barrier is the path's top over its start, and the top over the element is the sum of those two. Any settling of the glass along the path counts in its top and end. Where the guest's resting place includes the chief moves of a still lower state, which the same cell reached once a guest was taken out in another run, that one is the reference (host_settled_in_another_run_by_eV). An element's reference is its crystal, relaxed in each functional: body-centred cubic W. A rate is (kT/h) exp(−barrier/kT), with that prefactor assumed, for a guest that is already at the start. It ignores the hop back, and so is no rate of diffusion. Neighbours lie within 0.45 Å of the sum of the two covalent radii. Charges and volumes are Bader's, and are null where the program warned of unstable basins at or beside the guest, and for Be, whose charges proved erratic. Moments are Hirshfeld's, and in a host that is otherwise no magnet a small one on the cell alone may be an artefact. atoms_near lists those within 3.6 Å of the guest, by their x, y and z from it in Å. band is at the one k-point, and gives each image's distance of the guest from its start in Å, and its energy in eV. Of the other bands, an unfinished one was usually stopped as too high, so its top is no saddle, and one to no well ends under 0.05 eV below its top. band's_warnings are the program's own codes. estimated_change_at_a_relaxed_volume_eV comes from the pressures and the bulk modulus, and isn't included in any value.", "lab_check": "This missed its check. It rests on three loose measurements of Cu's activation energy, with a mark of 25% on average. The last probably includes the energy of solution, and our mean top over the element is 58% under it. We found no value that we could use for amorphous Ta–N, Ta–Si–N, Ti–Si–N, W–N or a carbide. In 32 scored cases in metallic glasses the same barrier was on average 53% off, and too low in all. So these single hops' barriers and rates shouldn't be taken for those of long-range diffusion. No solution energy was checked.", "known_errors": "Sites differ, so in nitrides and carbides a case's mean solution energy has a standard error of about 0.24 eV (34% of its typical size), and its mean barrier one of 0.23 eV (18%). In other hosts those are 0.16 eV (26%) and 0.18 eV (16%). A missed path leaves a barrier too high, and a missed site leaves a solution energy too high and usually its barrier too low. A settling of the glass that no run exposed counts as binding, and leaves a solution energy too low. The later rounds of the search lowered the first round's top by over 0.1 eV in 161 of 791 voids. In 5% of hops the motion across the top is chiefly the host's, so the barrier of the guest's own step may differ. In 15 cases, a search twice as hard from another seed moved 90 solution energies by a mean of 0.24 eV (31% of their mean size): 22 down and 14 up by over 0.1 eV, and at worst by 2.0. It moved 88 barriers by a mean of 0.29 eV (22% of their mean size): 22 down and 24 up by over 0.1 eV, and at worst by 2.5. It moved those 15 cases' mean barriers by a mean of 0.16 eV (12% of their mean size). Going from the one k-point to the mesh moved 1309 barriers of voids and vacancies by a mean of 0.05 eV (5% of their mean size), and a 3×3×3 mesh then moved 16 voids' barriers by a mean of 0.02 eV (1% of their mean size). VASP's r²SCAN, on the same structures, differed from 23 barriers by a mean of 0.005 eV (0.5% of their mean size). The test of a top's order left 13 voids' barriers unchanged, 12 of them in metallic glasses. Three more, in trial cells of nitrides, gave no comparison, as the repeat found a lower start. No larger cell was tried.", "the_host": {"cells": "3 periodic cells with no surface, chosen from four or five for a low energy and no strong Bragg peak, though so small a cell can be partly ordered or demixed. Learned potentials quenched them from the melt (NEP89, under 1 GPa, at about 400 K/ps; PET-MAD-S 1.6 at about 700 K/ps), with springs to keep hot anions from pairing. The learned PET-MAD-S 1.6 annealed each briefly and kept whichever of 400 or more local disturbances, swaps of unlike atoms among them, lowered it, and r²SCAN relaxed it to about zero stress. Such a glass can still settle further, and a deposited film can be more porous, less pure or crystalline.", "atoms_in_a_cell": {"N": 40, "O": 24, "Ti": 56}, "in_r²SCAN_without_spin": {"density_g_cm3": 4.66, "one_cell's_rough_bulk_modulus_GPa": 180, "states_at_the_Fermi_level_per_eV_and_atom": 0.39, "mean_Bader_charges_e": {"N": -1.72, "O": -1.32, "Ti": 1.79}}}, "over_the_voids": {"solution_energy_eV": {"count": 6, "r²SCAN's_range": [3.25], "r²SCAN's_standard_error": 0.36, "methods'_agreement_beyond_0.05_eV": {"on_each_member's_sign": {"agree": 5, "disagree": 0, "too_close_to_tell": 1}, "on_each_pair's_order": {"agree": 13, "disagree": 0, "too_close_to_tell": 2}}}, "barrier_eV": {"count": 6, "r²SCAN's_range": [2.06], "r²SCAN's_standard_error": 0.19, "methods'_agreement_beyond_0.05_eV": {"on_each_member's_sign": {"agree": 6, "disagree": 0}, "on_each_pair's_order": {"agree": 12, "disagree": 3}}}, "top_over_the_element_eV": {"count": 6, "r²SCAN's_range": [2.7, 5.25], "r²SCAN's_standard_error": 0.34, "methods'_agreement_beyond_0.05_eV": {"on_each_member's_sign": {"agree": 6, "disagree": 0}, "on_each_pair's_order": {"agree": 12, "disagree": 2, "too_close_to_tell": 1}}}}, "voids": [{"cell": 1, "solution_energy_eV": {"PBEsol": -0.01, "RPBE": 1.04}, "barrier_eV": {"r²SCAN": 1.91, "PBEsol": 1.66, "RPBE": 1.72}, "top_over_the_element_eV": {"r²SCAN": 2.7, "PBEsol": 1.65, "RPBE": 2.76}, "end_over_start_eV": {"r²SCAN": 1.39, "PBEsol": 1.25, "RPBE": 1.33}, "log10_of_the_hop's_rate_per_s": {"100 °C": {"r²SCAN": -12.8, "PBEsol": -9.5, "RPBE": -10.3, "spread": 3.3}, "400 °C": {"r²SCAN": -1.1, "PBEsol": 0.7, "RPBE": 0.3, "spread": 1.8}}, "host_settled_in_another_run_by_eV": {"r²SCAN": 0.27}, "in_r²SCAN": {"start's_distance_from_the_void_Å": 0.5, "at_the_start": {"neighbours": {"N": {"count": 4, "shortest_Å": 2.06, "mean_Å": 2.15}, "O": {"count": 1, "shortest_Å": 2.16, "mean_Å": 2.16}, "Ti": {"count": 10, "shortest_Å": 2.66, "mean_Å": 3.01}}, "charge_e": 1.02, "volume_Å³": 15.7, "moment_μB": 0.0, "cell's_moment_μB": 1.2}, "host_atoms_displaced_over_1_Å_at_the_start": {"N": 2, "Ti": 1}, "rise_in_the_cell's_pressure_on_insertion_GPa": -0.8, "estimated_change_at_a_relaxed_volume_eV": {"solution_energy": -0.05, "barrier": 0.03}, "at_the_top": {"neighbours": {"N": {"count": 4, "shortest_Å": 2.03, "mean_Å": 2.12}, "O": {"count": 1, "shortest_Å": 2.04, "mean_Å": 2.04}, "Ti": {"count": 8, "shortest_Å": 2.53, "mean_Å": 2.99}}, "charge_e": 1.64, "volume_Å³": 13.1, "moment_μB": 0.2, "cell's_moment_μB": 1.1}, "moving_most_across_the_top": "the guest", "at_the_end": {"neighbours": {"N": {"count": 4, "shortest_Å": 2.11, "mean_Å": 2.21}, "O": {"count": 2, "shortest_Å": 2.14, "mean_Å": 2.15}, "Ti": {"count": 8, "shortest_Å": 2.62, "mean_Å": 2.85}}, "charge_e": 1.29, "volume_Å³": 13.7, "moment_μB": 0.0, "cell's_moment_μB": 0.5}, "jump_Å": 2.06, "neighbours_left_behind": 7, "other_atoms_that_moved_over_1_Å": ["N 1.8"], "band": [[0.0, 0.0], [0.0, 0.25], [0.1, 0.59], [0.6, 1.37], [1.5, 1.9], [1.9, 1.58], [2.1, 1.42]], "other_bands'_tops_eV": ["2.68", "3.14 (unfinished)", "3.15 (unfinished)", "3.16 (unfinished)", "3.20 (unfinished)"], "moved_with_spin": false, "rise_in_the_cell's_pressure_from_start_to_top_GPa": 0.4}}, {"cell": 1, "solution_energy_eV": {"r²SCAN": 2.51, "PBEsol": 1.95, "RPBE": 2.7}, "barrier_eV": {"r²SCAN": 1.17, "PBEsol": 0.95, "RPBE": 0.96}, "top_over_the_element_eV": {"r²SCAN": 3.68, "PBEsol": 2.9, "RPBE": 3.66}, "end_over_start_eV": {"r²SCAN": 0.08, "PBEsol": 0.14, "RPBE": -0.15}, "log10_of_the_hop's_rate_per_s": {"100 °C": {"r²SCAN": -2.9, "PBEsol": 0.0, "RPBE": -0.1, "spread": 2.9}, "400 °C": {"r²SCAN": 4.4, "PBEsol": 6.0, "RPBE": 5.9, "spread": 1.6}}, "in_r²SCAN": {"start's_distance_from_the_void_Å": 0.3, "at_the_start": {"neighbours": {"N": {"count": 3, "shortest_Å": 2.09, "mean_Å": 2.12}, "O": {"count": 2, "shortest_Å": 2.11, "mean_Å": 2.16}, "Ti": {"count": 9, "shortest_Å": 2.52, "mean_Å": 2.9}}, "charge_e": 1.02, "volume_Å³": 15.4, "moment_μB": 0.0, "cell's_moment_μB": 0.8}, "host_atoms_displaced_over_1_Å_at_the_start": {}, "rise_in_the_cell's_pressure_on_insertion_GPa": 0.46, "estimated_change_at_a_relaxed_volume_eV": {"solution_energy": 0.0, "barrier": 0.0}, "at_the_top": {"neighbours": {"N": {"count": 3, "shortest_Å": 2.02, "mean_Å": 2.07}, "O": {"count": 1, "shortest_Å": 2.3, "mean_Å": 2.3}, "Ti": {"count": 9, "shortest_Å": 2.52, "mean_Å": 2.94}}, "charge_e": 0.9, "volume_Å³": 16.3, "moment_μB": 0.0, "cell's_moment_μB": 0.8}, "moving_most_across_the_top": "the guest", "at_the_end": {"neighbours": {"N": {"count": 2, "shortest_Å": 2.01, "mean_Å": 2.01}, "O": {"count": 1, "shortest_Å": 2.13, "mean_Å": 2.13}, "Ti": {"count": 8, "shortest_Å": 2.38, "mean_Å": 2.89}}, "charge_e": 0.48, "volume_Å³": 18.1, "moment_μB": 0.0, "cell's_moment_μB": 1.5}, "jump_Å": 2.67, "neighbours_left_behind": 9, "other_atoms_that_moved_over_1_Å": [], "band": [[0.0, 0.0], [0.3, 0.3], [0.7, 0.37], [0.8, 0.27], [1.1, 0.99], [1.4, 1.2], [1.7, 0.94], [1.9, 1.06], [2.0, 0.65], [2.4, 0.35], [2.7, 0.13]], "other_bands'_tops_eV": ["1.23", "1.72", "1.61 (unfinished)", "2.48 (unfinished)", "2.49 (unfinished)"], "moved_with_spin": false, "rise_in_the_cell's_pressure_from_start_to_top_GPa": 0.2}}, {"cell": 2, "solution_energy_eV": {"r²SCAN": 3.25, "PBEsol": 2.64, "RPBE": 3.34}, "barrier_eV": {"r²SCAN": 2.0, "PBEsol": 2.14, "RPBE": 2.06}, "top_over_the_element_eV": {"r²SCAN": 5.25, "PBEsol": 4.79, "RPBE": 5.41}, "end_over_start_eV": {"r²SCAN": 1.57, "PBEsol": 1.8, "RPBE": 1.68}, "log10_of_the_hop's_rate_per_s": {"100 °C": {"r²SCAN": -14.1, "PBEsol": -16.1, "RPBE": -15.0, "spread": 2.0}, "400 °C": {"r²SCAN": -1.8, "PBEsol": -2.9, "RPBE": -2.3, "spread": 1.1}}, "in_r²SCAN": {"start's_distance_from_the_void_Å": 0.3, "at_the_start": {"neighbours": {"N": {"count": 2, "shortest_Å": 2.05, "mean_Å": 2.11}, "O": {"count": 4, "shortest_Å": 2.1, "mean_Å": 2.18}, "Ti": {"count": 8, "shortest_Å": 2.7, "mean_Å": 2.89}}, "charge_e": 1.25, "volume_Å³": 14.8, "moment_μB": 0.0, "atoms_near": "N -0.68 1.88 0.46; O -1.28 0.40 -1.62; N -1.52 -0.78 1.33; O 0.73 -2.03 0.36; O 0.79 0.35 2.01; O 1.11 1.31 -1.43; Ti 1.50 2.00 1.01; Ti 0.33 -0.17 -2.71; Ti -1.23 1.06 2.25; Ti 0.07 -1.67 2.22; Ti -2.56 -1.02 -0.59; Ti -0.60 2.45 -1.48; Ti 2.85 0.27 -1.15; Ti -0.08 -3.05 -1.24; O -3.51 0.78 -0.03"}, "host_atoms_displaced_over_1_Å_at_the_start": {}, "rise_in_the_cell's_pressure_on_insertion_GPa": 1.34, "estimated_change_at_a_relaxed_volume_eV": {"solution_energy": -0.04, "barrier": 0.01}, "at_the_top": {"neighbours": {"O": {"count": 4, "shortest_Å": 1.99, "mean_Å": 2.11}, "Ti": {"count": 8, "shortest_Å": 2.53, "mean_Å": 3.0}}, "charge_e": 0.56, "volume_Å³": 19.6, "moment_μB": 0.0, "cell's_moment_μB": 0.5, "atoms_near": "O -0.88 1.10 1.41; O 1.69 -0.74 -0.99; O -1.07 -1.83 -0.14; O 0.87 -1.44 1.47; Ti 1.13 1.16 -1.94; Ti -1.93 -0.92 1.46; Ti 0.72 -2.46 -0.56; Ti -0.36 2.65 0.04; Ti 2.77 -0.96 0.83; O -0.56 2.23 -2.25; Ti -1.35 0.43 -3.03; O 1.64 2.87 -0.94; O 0.57 0.17 -3.48; O 3.32 1.10 0.82; Ti 0.90 -0.77 3.39"}, "moving_most_across_the_top": "the guest", "at_the_end": {"neighbours": {"O": {"count": 4, "shortest_Å": 2.01, "mean_Å": 2.1}, "Ti": {"count": 8, "shortest_Å": 2.57, "mean_Å": 2.95}}, "charge_e": 0.65, "volume_Å³": 18.5, "moment_μB": 0.0, "cell's_moment_μB": 1.0}, "jump_Å": 2.5, "neighbours_left_behind": 9, "other_atoms_that_moved_over_1_Å": [], "band": [[0.0, 0.0], [0.2, 0.43], [0.4, 0.75], [0.1, 0.31], [0.1, 0.23], [0.5, 0.72], [0.8, 1.46], [1.5, 1.98], [2.1, 2.07], [2.5, 1.66]], "other_bands'_tops_eV": ["2.09", "2.49", "2.62", "2.70", "2.63 (unfinished)"], "proposed_paths_that_gave_no_band": 1, "moved_with_spin": false, "rise_in_the_cell's_pressure_from_start_to_top_GPa": -0.26}}, {"cell": 2, "solution_energy_eV": {"r²SCAN": 2.9, "PBEsol": 2.55, "RPBE": 2.99}, "barrier_eV": {"r²SCAN": 1.38, "PBEsol": 1.07, "RPBE": 1.2}, "top_over_the_element_eV": {"r²SCAN": 4.28, "PBEsol": 3.63, "RPBE": 4.2}, "end_over_start_eV": {"r²SCAN": 0.9, "PBEsol": 0.55, "RPBE": 0.93}, "log10_of_the_hop's_rate_per_s": {"100 °C": {"r²SCAN": -5.8, "PBEsol": -1.6, "RPBE": -3.4, "spread": 4.2}, "400 °C": {"r²SCAN": 2.8, "PBEsol": 5.1, "RPBE": 4.1, "spread": 2.3}}, "in_r²SCAN": {"start's_distance_from_the_void_Å": 0.8, "at_the_start": {"neighbours": {"N": {"count": 2, "shortest_Å": 2.09, "mean_Å": 2.13}, "O": {"count": 2, "shortest_Å": 2.02, "mean_Å": 2.09}, "Ti": {"count": 9, "shortest_Å": 2.58, "mean_Å": 2.91}}, "charge_e": 0.38, "volume_Å³": 18.4, "moment_μB": 0.0, "cell's_moment_μB": 0.6}, "host_atoms_displaced_over_1_Å_at_the_start": {"O": 1}, "rise_in_the_cell's_pressure_on_insertion_GPa": 1.61, "estimated_change_at_a_relaxed_volume_eV": {"solution_energy": -0.06, "barrier": 0.01}, "at_the_top": {"neighbours": {"N": {"count": 2, "shortest_Å": 2.11, "mean_Å": 2.24}, "O": {"count": 3, "shortest_Å": 1.98, "mean_Å": 2.08}, "Ti": {"count": 7, "shortest_Å": 2.6, "mean_Å": 2.94}}, "charge_e": 1.22, "volume_Å³": 16.0, "moment_μB": 0.0, "cell's_moment_μB": 0.2}, "moving_most_across_the_top": "the guest", "at_the_end": {"neighbours": {"N": {"count": 2, "shortest_Å": 2.09, "mean_Å": 2.16}, "O": {"count": 4, "shortest_Å": 2.06, "mean_Å": 2.16}, "Ti": {"count": 8, "shortest_Å": 2.51, "mean_Å": 3.0}}, "charge_e": 1.52, "volume_Å³": 13.0, "moment_μB": 0.0, "cell's_moment_μB": 0.9}, "jump_Å": 2.22, "neighbours_left_behind": 6, "other_atoms_that_moved_over_1_Å": [], "band": [[0.0, 0.0], [0.1, 0.53], [0.3, 0.4], [0.6, 0.61], [0.7, 0.51], [0.8, 0.79], [1.2, 1.32], [1.6, 1.1], [1.7, 0.94], [1.9, 0.92], [2.2, 0.86]], "other_bands'_tops_eV": ["1.32", "1.69 (unfinished)", "1.69 (unfinished)", "1.84 (unfinished)", "2.84 (unfinished)"], "moved_with_spin": false, "rise_in_the_cell's_pressure_from_start_to_top_GPa": -0.08}}, {"cell": 3, "barrier_eV": {"PBEsol": 1.33, "RPBE": 1.27}, "end_over_start_eV": {"PBEsol": -0.34, "RPBE": -0.05}, "log10_of_the_hop's_rate_per_s": {"100 °C": {"r²SCAN": 0.1, "PBEsol": -5.0, "RPBE": -4.2, "spread": 5.1}, "400 °C": {"r²SCAN": 6.1, "PBEsol": 3.2, "RPBE": 3.7, "spread": 2.9}}, "in_r²SCAN": {"start's_distance_from_the_void_Å": 0.4, "at_the_start": {"neighbours": {"O": {"count": 5, "shortest_Å": 2.02, "mean_Å": 2.09}, "Ti": {"count": 10, "shortest_Å": 2.57, "mean_Å": 2.99}}, "charge_e": 1.07, "volume_Å³": 15.1, "moment_μB": 0.0}, "host_atoms_displaced_over_1_Å_at_the_start": {}, "rise_in_the_cell's_pressure_on_insertion_GPa": 2.23, "estimated_change_at_a_relaxed_volume_eV": {"solution_energy": -0.11, "barrier": 0.07}, "at_the_top": {"neighbours": {"O": {"count": 4, "shortest_Å": 1.97, "mean_Å": 2.17}, "Ti": {"count": 9, "shortest_Å": 2.62, "mean_Å": 2.97}}, "charge_e": 0.39, "volume_Å³": 18.8, "moment_μB": 0.0}, "moving_most_across_the_top": "the guest", "at_the_end": {"neighbours": {"N": {"count": 1, "shortest_Å": 2.04, "mean_Å": 2.04}, "O": {"count": 4, "shortest_Å": 2.02, "mean_Å": 2.23}, "Ti": {"count": 9, "shortest_Å": 2.44, "mean_Å": 3.02}}, "charge_e": 0.99, "volume_Å³": 15.3, "moment_μB": 0.0, "cell's_moment_μB": 0.7}, "jump_Å": 3.07, "neighbours_left_behind": 10, "other_atoms_that_moved_over_1_Å": [], "band": [[0.0, 0.0], [0.3, 0.22], [0.4, 0.27], [0.6, 0.81], [1.0, 0.94], [1.4, 0.72], [1.6, 0.77], [2.1, 0.91], [2.3, 0.71], [2.8, 0.19], [3.1, -0.49]], "other_bands'_tops_eV": ["1.13", "1.85 (unfinished)", "2.17 (unfinished)"], "moved_with_spin": false, "rise_in_the_cell's_pressure_from_start_to_top_GPa": -0.85}}, {"cell": 3, "barrier_eV": {"r²SCAN": 2.06, "PBEsol": 1.79, "RPBE": 2.37}, "end_over_start_eV": {"r²SCAN": 0.61, "PBEsol": 0.35, "RPBE": 0.56}, "log10_of_the_hop's_rate_per_s": {"100 °C": {"r²SCAN": -15.0, "PBEsol": -11.3, "RPBE": -19.1, "spread": 7.8}, "400 °C": {"r²SCAN": -2.3, "PBEsol": -0.3, "RPBE": -4.6, "spread": 4.3}}, "in_r²SCAN": {"start's_distance_from_the_void_Å": 0.5, "at_the_start": {"neighbours": {"N": {"count": 3, "shortest_Å": 2.03, "mean_Å": 2.07}, "O": {"count": 1, "shortest_Å": 2.15, "mean_Å": 2.15}, "Ti": {"count": 8, "shortest_Å": 2.5, "mean_Å": 2.73}}, "charge_e": 0.56, "volume_Å³": 16.3, "moment_μB": 0.0, "cell's_moment_μB": 0.6}, "host_atoms_displaced_over_1_Å_at_the_start": {}, "rise_in_the_cell's_pressure_on_insertion_GPa": 1.62, "estimated_change_at_a_relaxed_volume_eV": {"solution_energy": -0.06, "barrier": 0.06}, "at_the_top": {"neighbours": {"N": {"count": 3, "shortest_Å": 1.95, "mean_Å": 2.14}, "O": {"count": 1, "shortest_Å": 2.04, "mean_Å": 2.04}, "Ti": {"count": 8, "shortest_Å": 2.54, "mean_Å": 2.92}}, "charge_e": 0.95, "volume_Å³": 16.4, "moment_μB": 0.0, "cell's_moment_μB": 1.1}, "moving_most_across_the_top": "the guest", "at_the_end": {"neighbours": {"N": {"count": 2, "shortest_Å": 1.96, "mean_Å": 1.99}, "O": {"count": 2, "shortest_Å": 2.01, "mean_Å": 2.04}, "Ti": {"count": 8, "shortest_Å": 2.65, "mean_Å": 2.81}}, "charge_e": 0.77, "volume_Å³": 16.2, "moment_μB": 0.0, "cell's_moment_μB": 0.3}, "jump_Å": 3.15, "neighbours_left_behind": 8, "other_atoms_that_moved_over_1_Å": [], "band": [[0.0, 0.0], [0.1, 0.09], [0.2, 0.5], [0.5, 1.07], [1.2, 1.44], [1.3, 1.47], [1.8, 2.05], [2.5, 1.4], [3.0, 1.2], [3.1, 0.72], [3.1, 0.52]], "other_bands'_tops_eV": ["2.50", "2.44 (unfinished)", "2.56 (unfinished)", "2.63 (unfinished)", "2.73 (unfinished)", "3.04 (unfinished)"], "moved_with_spin": false, "rise_in_the_cell's_pressure_from_start_to_top_GPa": -1.65}}], "run_times": ["a search for paths on the learned potential PET-MAD-S 1.6 (121 atoms): 6,252 s on 16 vCPUs (AMD EPYC).", "r²SCAN relaxations and elastic bands in our DFT code, for a guest in a void, 16 runs (121 atoms): 46 to 142 s each on one H200.", "searches for saddles and their ends with a learned potential, and not DFT, 8 runs (121 atoms): 134 to 214 s each on one shared H100.", "a search for paths on the learned potential PET-MAD-S 1.6, 4 runs (121 atoms): 1,774 to 2,703 s each on 4 vCPUs (AMD EPYC).", "r²SCAN relaxations and elastic bands in our DFT code, for a guest in a void, 3 runs (121 atoms): 41 to 112 s each on one H100.", "searches for lower electronic states, and single points in r²SCAN, PBEsol and RPBE, in our DFT code, 2 runs (120 to 121 atoms): 81 to 207 s each on one H100.", "searches for lower electronic states, and single points in r²SCAN, PBEsol and RPBE, in our DFT code, 8 runs (120 to 121 atoms): 40 to 203 s each on one H200.", "r²SCAN relaxation of an element's crystal in our DFT code (1 atoms): 38 s on 8 vCPUs (Intel Xeon).", "PBEsol relaxation of an element's crystal in our DFT code (1 atoms): 12 s on 8 vCPUs (AMD EPYC).", "RPBE relaxation of an element's crystal in our DFT code (1 atoms): 32 s on 8 vCPUs (Intel Xeon)."]}